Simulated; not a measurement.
{"formula": "SrAuNpTe3", "space_group": "Cmcm", "property": "refractive index and optical absorption", "method": {"name": "r²SCAN+rVV10 by independent particles, moved to HSE06's gap, without excitons, local fields, phonons or spin–orbit coupling", "program": "dft", "known_error": "We have no test on magnets, and in our tests on 54 other crystals with direct gaps over 1.2 eV, it missed the refractive index measured below the gap by 3% on average."}, "notes": ["Spin–orbit coupling, which is left out, splits a partly filled f shell, and may change the gap and this spectrum markedly.", "The onsets share the error of HSE06's gap. We have no test on such magnets, and in our tests on four magnetic dioxides of actinides HSE06 missed the measured gap by 0.3 eV on average.", "The remaining notes are on the crystal's structure and ground state.", "A partly filled 5f shell has several states in r²SCAN, and a calculation can end in one that is up to 0.1 eV per atom above the lowest, with another gap and another ranking of the magnetic orders.", "The ground state's moments on neptunium are the spins alone, without the orbital moments that spin–orbit coupling brings. The real moments on neptunium, and their order, may be quite different, or they may vanish.", "Spin–orbit coupling, which is left out, splits the 5f bands of neptunium, and may change the band gap markedly.", "With moments on an open 5f shell, the gap in r²SCAN+rVV10 was typically one to two thirds of HSE06's in our tests, both without spin–orbit coupling, which may narrow them.", "r²SCAN+rVV10 can choose the wrong magnetic order, or give one to a crystal that really has none."], "caution": "Some of these results are doubtful; see the notes after them.", "values": {"refractive_index_at_long_wavelengths": 3.12, "electronic_permittivity": 9.75, "refractive_index_at_589_nm": 3.64, "refractive_index_at_589_nm_by_polarisation": {"along a": 3.45, "along b": 3.77, "along c": 3.69}, "birefringence_at_long_wavelengths": 0.054, "birefringence_at_589_nm": 0.319, "abbe_number": null, "onset_of_direct_absorption_at_1_per_μm_eV": 1.22, "onset_above_band_gap_eV": 0.22, "onset_of_direct_absorption_at_10_per_μm_eV": 2.1, "direct_absorption_at_589_nm_per_μm": 10, "efficiency_of_an_ideal_solar_cell_0.5_μm_thick_by_direct_absorption_percent": 25.7}, "structure": {"cell": {"a": 4.393, "b": 14.81, "c": 11.468}, "sites": [["Sr", "4c", 0, 0.2393, 0.25], ["Au", "4c", 0, 0.531, 0.25], ["Np", "4a", 0, 0, 0], ["Te", "4c", 0, 0.9109, 0.25], ["Te", "8f", 0, 0.3535, 0.561]], "relaxed_in": "r²SCAN+rVV10", "starting_structure": "a calculated one from the Alexandria database"}, "ground_state": {"method": "r²SCAN+rVV10", "program": "dft", "energy_above_hull_meV_per_atom": 26, "magnetic_order": "antiferromagnetic", "kind_of_order_is_decided_in_this_method": false}, "notes_on_the_results": {"notes": ["Every transition is moved up by 0.13 eV, which makes the least direct gap 1.02 eV, as in HSE06. That is also its band gap, to within 0.02 eV.", "The transition across r²SCAN+rVV10's least direct gap is weak: its Kane energy 2|p|²/m is 0.02 eV, as a mean over polarisations (0.00 along a, 0.00 along b and 0.06 along c). The first transition at that point whose mean Kane energy is 1 eV or more lies 0.58 eV higher.", "Some polarisation reaches 1 per μm at 1.10 eV, and at 1.65 eV all of them do, a spread of 0.55 eV. By axis, it is first reached at 1.34 eV along a, 1.10 eV along b and 1.65 eV along c.", "Up to 8 eV, the mean ε₂, smoothed by 0.1 eV, has a peak of 13 at 4.1 eV.", "Light of 589 nm lies above the direct gap, so the index there is the real part of a complex one, which we haven't tested and which can change fast with the wavelength. The mean index rises by 0.1852 from 656 to 486 nm, for an Abbe number of 14.2, which doesn't count, since the crystal absorbs at or near those wavelengths.", "Sunlight (AM1.5G) offers 48.2 mA/cm² above the band gap of 1.00 eV, of which a film 500 nm thick on a mirror, with no reflection at its front, absorbs 39.6. With only the radiative loss of a perfect absorber with that gap, a film's efficiency would be 25.7%.", "In a magnet one shift for all transitions is crude, and those within an ion's own shell, which colour many such crystals, are missing. With Np, spin–orbit coupling could lower the edge by anything from almost nothing to about 1.2 eV, and no value from this spectrum is corrected for that. If p, d or f levels of Au, Np and Te form a band edge, spin–orbit coupling mixes them, which can brighten a weak or forbidden transition, though not one that parity forbids, and can shrink the spread between polarisations. r²SCAN+rVV10 misplaces the f levels of Np, so the transitions from or to them are unreliable.", "The remaining notes are on the crystal's structure and ground state.", "The magnetic order is undecided, since the lowest states are too close to rank with confidence.", "The gap depends on the order: in r²SCAN+rVV10 and on the same k-points, another state, with a net moment of 4.0 μB per formula unit, has a gap that is 0.32 eV narrower."]}, "run_times": {"this_property": ["HSE06 single point with band energies, 2 runs (24 atoms, 12 k-points, bands at 5 k-points, spin-polarised): 33 to 45 min each on 32 vCPUs (Intel Xeon).", "PBEsol+U single point, 2 runs (24 atoms, 4 k-points, spin-polarised): 54 s to 2.2 min each on 4 vCPUs (Intel Xeon).", "PBEsol+U search for the lowest filling of the orbitals (24 atoms, 4 k-points, spin-polarised, light settings): 2.6 min on 4 vCPUs (Intel Xeon).", "r²SCAN+rVV10 single point with independent-particle optics, 2 runs (24 atoms, 80 k-points, spin-polarised): 11 min (1 k-point for the optics, 107 empty bands) and 88 min (198 empty bands, k·p interpolation between the k-points) on 16 vCPUs (Intel Xeon).", "r²SCAN+rVV10 single point with independent-particle optics, with its SCF unconverged (24 atoms, 80 k-points, 1 k-point for the optics, 107 empty bands, spin-polarised): 14 min on 16 vCPUs (Intel Xeon).", "Together these used 72 vCPU-hours."]}}